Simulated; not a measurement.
{"fragment": "Al(N(CH3)2)F", "formula": "AlC2H6NF", "face": "γ-TiAl(110)", "about": "Part of a network of reactions for the thermal atomic layer deposition of TiAl on itself. The slab was cut from the crystal at rev-vdW-DF2's lattice (a = 2.808, c = 4.064 Å), and is 8.4 Å thick, with its lowest 57% of atoms held and Al outermost. Its indices are those of the usual four-atom cell, whose a is √2 times that one. In rev-vdW-DF2 it had the lowest surface energy, by only 1 to 3%, of 8 endings of 5 low-index faces that aren't polar, each in its smallest cell, at chemical potentials midway between those of the film's equilibria with its two neighbouring solids. In rev-vdW-DF2's tests of this slab with Cl, CO and an adatom, a finer k-mesh than the energies' moved an energy of adsorption by up to 0.02 eV (1.3%), a wider cell (where the site was the same) by 0.02 eV (1.4%), and more held layers by 0.09 eV (6.0%), where the percentages are of those energies' mean size. The film is taken to be this form of the crystal, though it may grow in another, or be amorphous. The clean slab has no moment in rev-vdW-DF2, but r²SCAN+rVV10 has a magnetic state that is 5 meV an atom lower, which isn't used.", "method": "Plane-wave PAW DFT. rev-vdW-DF2 made the structures and vibrations, from starts that learned potentials proposed, and r²SCAN+rVV10, optB88-vdW and RPBE are single points on those structures. optB88-vdW is close kin to rev-vdW-DF2, so their agreement shows little, and RPBE has no dispersion, so it binds large fragments too weakly. A star marks what is adsorbed. Each fragment is alone in its cell on a clean face, where a film that grows is crowded and rough. Energies are electronic, with no zero-point energy unless they say so. The slab is Al48Ti36, with its lowest 48 atoms held, in a cell of 1.37 nm² by 27.5 Å, with a dipole correction. Its k-mesh is 2×2 shifted for structures and 3×3 for energies, which are extrapolated from a Gaussian smearing of 0.2 eV. Each energy had a search for lower electronic states. rev-vdW-DF2's also tested for a magnet, and the other methods have spin only where it found one. Free molecules and solids were relaxed in rev-vdW-DF2 too, in cells and meshes of their own, and each method has one cutoff for them and the slab. Atoms count as bonded within 1.22 times the sum of their covalent radii plus 0.1 Å, and hollows of different stacking aren't told apart. Wavenumbers are with the slab held still, so by the reduced mass the stretch of a bond to one of its atoms is too low, by up to about half where that atom is much the lighter.", "search": "The learned potential PET-MAD relaxed 112 starts, which were made by docking it at random sites. It then tried 96 changes to the lowest. Another learned potential relaxed 144 more starts. DFT relaxed 5 of the proposed structures.", "known_errors": ["Against 9 binding energies of H, O and small molecules on Ru, Rh and Ir, derived from measurements, the mean absolute error was 0.33 eV (29% of the mean size) in rev-vdW-DF2, 0.49 (43%) in r²SCAN+rVV10, 0.33 (29%) in optB88-vdW and 0.29 (25%) in RPBE. In rev-vdW-DF2, all of them were too strong. RPBE's error is mostly that of NH₃ and two alkanes, which it binds too weakly or not at all. In rev-vdW-DF2, 7 differences between them of over 0.2 eV (0.61 on average) were 25% off, and 100% had the right sign. So rev-vdW-DF2 missed our pass mark (0.2 eV and 25%, with differences under 50% off and 85% right in sign). Trends between faces are barely tested. No measured case had a halogen, a precursor or a large ligand, or was on Mo or a compound.", "In all 26 whole reactions that were checked against tabulated enthalpies (of metal halides, carbonyls and RuO₄), all four methods put the way from the gaseous precursor to the film too far uphill, by a mean 1.6 to 1.9 eV a molecule (47% to 57% of the mean size). Their spread doesn't show this error, and how it's shared among the steps is unknown.", "A random 75 early fragments were searched again, about three times as hard and from another seed. In rev-vdW-DF2 that found a state over 0.1 eV lower (3% of a mean formation energy) in 6 of them, by at most 0.8 eV. The larger ones among them had had about 50 to 65 starts on PET-MAD, where later ones have 112."], "formation_energy_eV": {"reaction": "Al(solid) + 2 CH4(g) + NH3(g) + HF(g) → Al(N(CH3)2)F* + 3 H2(g)", "rev-vdW-DF2": -1.54, "r²SCAN+rVV10": -1.49, "optB88-vdW": -1.79, "RPBE": -0.32, "range": "1.47 eV, 114% of their mean size (0.30 eV without RPBE)", "signs": "agree"}, "in_rev-vdW-DF2": {"bonded": "Al to 4 Al and 1 Ti; N to 1 Al", "bonds_to_the_slab_Å": {"Al1–Ti(s)": [2.64], "Al1–Al(s)": [2.75, 2.85, 2.92, 3.0], "N6–Al(s)": [2.01]}, "own_bonds_Å": {"Al1–N6": 1.97, "C2–N6": 1.48, "N6–C7": 1.48, "Al1–F11": 1.69}, "bader_charge_e": -0.6, "bader_charges_e": {"Al1": 1.19, "C2": 0.28, "N6": -1.51, "C7": 0.29, "F11": -0.89}, "work_function_eV": {"clean": 4.29, "with_it": 4.21}, "d_band_centre_of_the_bonded_atoms_when_clean_eV": 1.13, "largest_move_of_a_slab_atom_Å": 0.24, "poses_and_their_eV_above_it_on_the_structures_mesh": [["Al to 4 Al and 1 Ti; N to 1 Al", 0.0], ["Al to 4 Al and 1 Ti; N to 1 Al; F to 1 Al", 0.17], ["Al to 4 Al and 1 Ti; N to 1 Al; F to 1 Al", 0.44]], "structure_Å": "Al1 0.00 0.00 1.36; C2 0.94 -2.33 2.80; H3 1.76 -3.03 3.02; H4 0.19 -2.85 2.19; H5 0.47 -2.03 3.76; N6 1.44 -1.13 2.09; C7 2.40 -0.43 2.96; H8 1.92 -0.11 3.90; H9 2.80 0.47 2.45; H10 3.26 -1.08 3.20; F11 -0.74 0.65 2.74; Ti(s) -0.09 0.06 -1.28; Al(s) 1.98 1.48 -0.06; Al(s) -2.23 1.46 -0.02; Al(s) -2.20 -1.34 0.00; Al(s) 2.05 -1.40 0.19"}, "run_times": ["a search for a fragment's poses with the learned potential PET-MAD (95 atoms): 937 s on 16 vCPUs (AMD EPYC).", "relaxations with a learned potential, and not DFT (95 atoms): 32 s on one shared H100.", "rev-vdW-DF2 relaxation of a slab, 6 runs (84 to 95 atoms): 24 to 207 s each on 16 vCPUs (AMD EPYC, Intel Xeon).", "rev-vdW-DF2 single point on a slab, with a search for lower electronic states, 3 runs (84 to 95 atoms): 22 to 315 s each on 16 vCPUs (AMD EPYC).", "r²SCAN+rVV10 single point on a slab, with a search for lower electronic states, 2 runs (84 to 95 atoms): 122 to 160 s each on 16 vCPUs (AMD EPYC).", "optB88-vdW single point on a slab, with a search for lower electronic states, 2 runs (84 to 95 atoms): 37 to 104 s each on 16 vCPUs (AMD EPYC, Intel Xeon).", "RPBE single point on a slab, with a search for lower electronic states, 2 runs (84 to 95 atoms): 27 to 44 s each on 16 vCPUs (AMD EPYC).", "rev-vdW-DF2 force constants of an adsorbate by finite differences in the DFT code, 2 runs (95 atoms): 632 to 662 s each on 16 vCPUs (AMD EPYC)."]}